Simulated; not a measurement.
{"material": "A free film of monoclinic (P2₁/c) ZrO2 with (001) faces, 12 layers of cations thick, at its crystal's own lattice, bare", "series": ["A free film of monoclinic (P2₁/c) ZrO2 with (001) faces, at its crystal's own lattice, bare. What changes is the thickness.", "A free film of a compound in the phase monoclinic (P2₁/c) with (001) faces, 12 layers of cations thick, at its crystal's own lattice, bare. What changes is the compound.", "A free film of ZrO2 with faces that come from the fluorite cube's {100}, 12 layers of cations thick, at its crystal's own lattice, bare. What changes is the phase and its face."], "method": "Plane-wave PAW DFT in VASP 6.6.1, with static nuclei and a 600 eV cutoff, on a neutral periodic film of Zr24O48 with 14 Å of vacuum and a dipole correction. It was cut from the crystal's r²SCAN+rVV10 structure (indexed on a cell of 5.130, 5.234 and 5.291 Å at 90.0°, 99.1° and 90.0°), with a face of 5.130 × 5.234 Å at 90.0°. Energies are on a 2×2 k-mesh that is shifted off Γ. Levels are on a 2×2 one with Γ, which can miss a band's edge, and so are HSE06's energies, as differences from r²SCAN+rVV10's. One-shot HSE06 is HSE06's energy and levels on r²SCAN+rVV10's orbitals, without self-consistency. There is no vibrational energy, substrate or electrode. The learned potential PET-MAD, with an electrostatic term of ours, relaxed 162 arrangements of a face on 1 cut between the layers of cations, with the inside held, and then 10 whole films. It also relaxed 3 starts made from the forms that like films take at another thickness or strain, in a smaller cell or in a like compound. With steps from PET-MAD, r²SCAN+rVV10 relaxed 1 structure. No larger cell was searched, and no other phase unless this film or a like one fell into it. Every atom was free, with no symmetry. The other functionals' values are single points on that structure and on its crystal's. By our own marks, a film keeps its phase if at most a twentieth of its middle layers' bonds break, as few are new, and as vectors they lie within 0.42 Å of the crystal's on average. A bond that moves by over 1.2 Å counts as broken.", "known_errors": ["r²SCAN+rVV10's bare surface energies, as means over Wulff shapes, against 17 measured on oxides, nearly all by calorimetry on powders: 28% off on average (our mark is 25%), and 7 are too large in size; the changes between them are 79% off (mark 50%), and 37 of 49 go the right way. This missed our marks. The measurements disagree too: monoclinic ZrO2 has 3.45 J/m² by its heat of solution (Radha et al., 2009), and 1.93 by that of adsorbing water (Drazin and Castro, 2015).", "r²SCAN+rVV10's shifts of the outer atoms, against 18 from diffraction on TiO2, Al2O3, MgO and ZnO: 64% off on average (our mark is 40%), and 12 are too large in size; 16 of 18 have the right sign. This missed our marks.", "The crystals' ionisation energies in HSE06, one-shot or self-consistent, against 9 from photoemission on oxides and GaN: 7% off on average (our mark is 10%), and 3 are too large in size; the changes between them are 71% off (mark 50%), and 24 of 27 go the right way. This missed our marks.", "A search with twice the effort, from another seed, found a lower form, by over 0.02 J/m², in 0 of 40 bare films that keep their phase. The largest gain was 0.00 J/m², or 0% of their mean surface energy.", "The records give the forms so found, but a film with no such start may have missed as much.", "In PBEsol, Quantum ESPRESSO's energies for each area differ from VASP's by 1.1% on average, in 82 of our bare films.", "On average over the 319 of our bare ZrO2 films that had both, one-shot HSE06 differs from self-consistent HSE06 by 0.2% in the energy for each area, +0.05 eV (+0.6%) in the ionisation energy and +0.12 eV (+2.4%) in the gap."], "thickness_at_the_crystal's_density_nm": 3.13, "r²SCAN+rVV10_phase": "Of the 70 bonds that its middle has as cut, it has broken 0, and it has made 0 new. As vectors they lie 0.03 Å from the crystal's. The coordination there is 6.7. So it keeps its phase.", "energies": {"about": "The film's energy over that of its crystal, for the area of its two faces, so it's their mean.", "surface_energy_J_per_m2": {"r²SCAN+rVV10": 1.834, "r²SCAN": 1.585, "PBEsol": 1.55, "LDA": 1.841, "one-shot HSE06": 1.476, "spread_as_percent_of_the_main_value": 20}, "the_compound's_usual_phase": "monoclinic (P2₁/c)", "the_film's_energy_over_that_phase's_crystal_meV_per_cation": {"r²SCAN+rVV10": 256.2, "r²SCAN": 221.3, "PBEsol": 216.4, "LDA": 257.1, "one-shot HSE06": 206.2}}, "r²SCAN+rVV10_stress": {"about": "The film's stress beyond its crystal's, as the mean of its two faces. It's positive where a face would shrink, and x is along the cell's first axis.", "surface_stress_N_per_m": {"xx": 2.84, "yy": 4.3, "xy": 5.23}}, "levels_eV": {"the_top's_vacuum_over_the_bottom's": {"r²SCAN+rVV10": 0.0, "r²SCAN": 0.0, "PBEsol": 0.0, "LDA": 0.0}, "about_the_edges": "Against the vacuum beside each face. The film's own edges are its last filled and first empty levels, wherever in the film they lie. The crystal's edges are those of the bulk, placed by the mean potential at the middle layers' cations, so they leave out surface states and confinement.", "the_film's_own_edges": {"r²SCAN+rVV10": {"top": {"ionisation_energy": 7.31, "electron_affinity": 3.41}, "bottom": {"ionisation_energy": 7.32, "electron_affinity": 3.42}, "gap": 3.9}, "one-shot HSE06": {"top": {"ionisation_energy": 8.07, "electron_affinity": 2.97}, "bottom": {"ionisation_energy": 8.08, "electron_affinity": 2.98}, "gap": 5.1}}, "the_crystal's_edges": {"r²SCAN+rVV10": {"top": {"ionisation_energy": 7.57, "electron_affinity": 3.42}, "bottom": {"ionisation_energy": 7.57, "electron_affinity": 3.43}, "gap": 4.14}, "one-shot HSE06": {"top": {"ionisation_energy": 8.3, "electron_affinity": 2.98}, "bottom": {"ionisation_energy": 8.3, "electron_affinity": 2.99}, "gap": 5.31}}}, "r²SCAN+rVV10_structure": {"about": "Coordinations are Hoppe's effective ones, with their weighted bond lengths. An anion's charge is Bader's, with its hydrogens'. A face's anions are those down to 1.2 Å under its outer layer of cations.", "space_group_within_0.05_A": "P-1", "its_cut_leaves_two_like_faces": true, "the_crystal": {"coordination": 6.7, "bond_A": 2.143, "bader_charge_e": 2.67, "anions": ["4 O on 3 cations at 2.10 Å, -1.31 e", "4 O on 4 cations at 2.21 Å, -1.36 e"]}, "layers_of_cations_from_the_top": {"coordination": [4.9, 6.3, 6.6, 6.7, 6.7, 6.7, 6.7, 6.7, 6.7, 6.6, 6.3, 4.9], "bond_A": [2.068, 2.131, 2.139, 2.142, 2.143, 2.143, 2.143, 2.143, 2.142, 2.139, 2.131, 2.068], "bader_charge_e": [2.6, 2.67, 2.67, 2.67, 2.67, 2.67, 2.67, 2.67, 2.67, 2.67, 2.67, 2.6]}, "spacings_between_them_A": [2.655, 2.643, 2.63, 2.625, 2.621, 2.618, 2.621, 2.624, 2.63, 2.643, 2.655], "their_changes_from_the_crystal's_percent": [1.7, 1.2, 0.7, 0.5, 0.3, 0.2, 0.3, 0.5, 0.7, 1.2, 1.7], "each_face's_anions_and_any_foreign_ones_inside": {"top": ["2 O on 2 cations at 2.04 Å, -1.28 e", "1 O on 3 cations at 2.06 Å, -1.29 e", "1 O on 4 cations at 2.25 Å, -1.38 e"], "bottom": ["2 O on 2 cations at 2.04 Å, -1.28 e", "1 O on 3 cations at 2.06 Å, -1.29 e", "1 O on 4 cations at 2.25 Å, -1.38 e"]}, "cell_A": [[5.13, 0.0, 0.0], [0.0, 5.234, 0.0], [0.0, 0.0, 45.0]], "fractional_positions": {"O": "0.8994 0.7100 0.8447; 0.4466 0.1978 0.8371; 0.3815 0.7036 0.8077; 0.9834 0.2526 0.7989; 0.9153 0.7664 0.7873; 0.5289 0.3215 0.7758; 0.4388 0.8195 0.7500; 0.0688 0.2524 0.7375; 0.9810 0.7395 0.7300; 0.6143 0.1736 0.7160; 0.5147 0.6714 0.6923; 0.1525 0.2443 0.6780; 0.0596 0.7581 0.6720; 0.7004 0.3315 0.6568; 0.5936 0.8329 0.6345; 0.2363 0.2557 0.6192; 0.1410 0.7406 0.6139; 0.7857 0.1629 0.5980; 0.6742 0.6619 0.5766; 0.3194 0.2415 0.5607; 0.2232 0.7571 0.5557; 0.8694 0.3371 0.5396; 0.7555 0.8376 0.5186; 0.4019 0.2571 0.5024; 0.3053 0.7413 0.4976; 0.9518 0.1609 0.4814; 0.8379 0.6615 0.4604; 0.4841 0.2415 0.4442; 0.3879 0.7571 0.4393; 0.0330 0.3367 0.4234; 0.9214 0.8360 0.4020; 0.5660 0.2584 0.3860; 0.4707 0.7434 0.3808; 0.1133 0.1662 0.3655; 0.0063 0.6678 0.3432; 0.6470 0.2413 0.3280; 0.5541 0.7551 0.3220; 0.1918 0.3281 0.3077; 0.0921 0.8259 0.2840; 0.7255 0.2599 0.2700; 0.6377 0.7470 0.2625; 0.2676 0.1800 0.2500; 0.1776 0.6781 0.2242; 0.7912 0.2333 0.2127; 0.7231 0.7471 0.2011; 0.3251 0.2961 0.1923; 0.2599 0.8019 0.1629; 0.8071 0.2897 0.1553", "Zr": "0.1391 0.9543 0.8244; 0.6751 0.4669 0.8192; 0.2025 0.5430 0.7669; 0.7601 0.0438 0.7588; 0.2819 0.9555 0.7086; 0.8461 0.4576 0.6996; 0.3641 0.5421 0.6502; 0.9299 0.0413 0.6411; 0.4470 0.9564 0.5919; 0.0133 0.4570 0.5827; 0.5295 0.5411 0.5337; 0.0956 0.0409 0.5244; 0.6115 0.9576 0.4755; 0.1778 0.4573 0.4663; 0.6941 0.5418 0.4173; 0.2604 0.0423 0.4080; 0.7770 0.9580 0.3589; 0.3425 0.4571 0.3498; 0.8602 0.5417 0.3004; 0.4245 0.0439 0.2914; 0.9464 0.9557 0.2412; 0.5040 0.4564 0.2331; 0.0314 0.5328 0.1808; 0.5674 0.0453 0.1756"}}, "run_times": ["a crystal's r²SCAN+rVV10 relaxation in VASP, with steps from PET-MAD (12 atoms): 274 s on 16 vCPUs (AMD EPYC).", "a search of the faces with the learned potential PET-MAD, 2 runs (72 atoms): 95 to 282 s each on 16 vCPUs (AMD EPYC, Intel Xeon).", "a film's r²SCAN+rVV10 relaxation in VASP, with steps from PET-MAD (72 atoms): 1,992 s on 32 vCPUs (Intel Xeon).", "relaxations with the learned potential PET-MAD (72 atoms): 36 s on 8 vCPUs (AMD EPYC).", "a film's single points in VASP, in r²SCAN+rVV10, r²SCAN, PBEsol and the LDA, with Bader's charges by critic2 (72 atoms): 1,521 s on 32 vCPUs (AMD EPYC).", "a film's one-shot HSE06 single point in VASP, after one in r²SCAN+rVV10 (72 atoms): 1,455 s on 16 vCPUs (Intel Xeon).", "a crystal's single points in VASP, in r²SCAN+rVV10, r²SCAN, PBEsol and the LDA, with Bader's charges by critic2 (12 atoms): 157 s on 8 vCPUs (Intel Xeon).", "a crystal's one-shot HSE06 single point in VASP, after one in r²SCAN+rVV10, 2 runs (12 atoms): 108 to 197 s each on 8 vCPUs (AMD EPYC, Intel Xeon).", "a crystal's single points in VASP, in r²SCAN+rVV10, r²SCAN, PBEsol and the LDA, with Bader's charges by critic2 (12 atoms): 179 s on 16 vCPUs (AMD EPYC)."]}